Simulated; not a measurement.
{"material": "amorphous Al₄₉Ca₂₁Ge₁₆Si₁₄ oxide", "family": "silicate glasses and oxynitrides", "design": {"base": "Al", "second": "Ca", "second_percent": 21, "third": "Si", "third_percent": 14, "fourth": "Ge", "fourth_percent": 16, "nitrogen": 0}, "nominal_atomic_percent": {"Al": 19.25, "Ca": 8.25, "Ge": 6.29, "O": 60.71, "Si": 5.5}, "method": "One cell of this glass, which learned potentials quenched from the melt and DFT then relaxed. One cell's values scatter about the glass's. Springs kept the hot anions from pairing. So fast a quench leaves more disorder than a real glass has, and the composition may really crystallise or unmix. VASP then calculated the cells in r²SCAN+rVV10 at one k-point, without spin. A cell counts as relaxed if no force is over 0.15 eV/Å. A learned potential proposes how the ions follow a strain or a field, and directions in which it slides are pinned. That can leave one cell's modulus a fifth too high. The moduli are Voigt's averages, an upper bound. Neighbours are counted within 1.32 times the cation's usual distance to its three nearest anions, and their means are over the cations. The mean bond length averages each kind of bond's median. The formation energy is from the elements' crystals and molecules, whose runs had their own cutoff and k-meshes, with no correction. The electrons' responses are plain r²SCAN's. The spectrum is of independent electrons on a finer mesh, with the empty bands raised by HSE06's shift. Tauc's line is fitted where α is 30,000 to 200,000 per cm, and no gap is given where it ends well below the cells' lowest transitions. The index is at 633 nm, from ε∞ in a finite field, with that spectrum's dispersion.", "check_against_measurements": {"summary": "Against measurements on dense films and bulk glasses of oxides and oxynitrides, this method's mean error, and its root-mean-square error in a change, were: density 1% low and 5% (45 cases); Young's modulus 18% low and 21% (29 cases); index 1% high and 3% (34 cases); dielectric constant κ 3% low and 37% (76 cases); Tauc gap 13% low and 23% (31 cases, and 1 with no value). Over amorphous materials of all sorts, they were 1% high and 2% for 50 bond lengths, and 1% high and 13% for 53 coordination numbers. No formation energy or thermal conductivity was compared.", "properties": {"density": {"bar": "met", "least_change_taken_as_resolved": "12%"}, "Young's modulus": {"bar": "missed, with an error in a change of 21% (23% among films), against a bar of 11% and 64% for predicting no change", "least_change_taken_as_resolved": "26%"}, "refractive index": {"bar": "missed, with an error in a change of 4.1% among films, against a bar of 3.5% and 19% for predicting no change", "least_change_taken_as_resolved": "7%"}, "dielectric constant κ": {"bar": "missed, with an error in a change of 37% (45% among films), against a bar of 15% and 90% for predicting no change", "least_change_taken_as_resolved": "45%"}, "Tauc gap": {"bar": "missed, with an error in a change of 23%, against a bar of 9% and 39% for predicting no change", "least_change_taken_as_resolved": "26%"}, "mean bond length": {"bar": "missed, with an error in a change of 2.7% among films, against a bar of 2% and 22% for predicting no change", "least_change_taken_as_resolved": "4%"}, "mean coordination number": {"bar": "missed, with an error in a change of 13% (15% among films), against a bar of 10% and 69% for predicting no change", "least_change_taken_as_resolved": "17%"}}}, "atoms_in_the_cell": {"Al": 18, "Ca": 8, "Ge": 6, "O": 59, "Si": 6}, "density_g_per_cm3": 3.168, "youngs_modulus_gpa": 88.679, "mean_coordination": 4.579, "mean_bond_length_angstrom": 1.926, "formation_energy_ev_per_atom": -2.98, "static_dielectric_constant": 8.842, "refractive_index": 1.657, "tauc_gap_ev": 5.38, "bulk_modulus_gpa": 62.99, "shear_modulus_gpa": 35.041, "electronic_dielectric_constant": 2.702, "hse06_gap_between_levels_at_gamma_ev": 5.428, "failures": [], "structure_from_the_learned_potential": {"cubic_cell_side_angstrom": 10.708, "positions_angstrom": {"Al": [[1.996, 5.424, 7.834], [0.663, 6.744, 10.412], [10.692, 9.097, 3.7], [5.364, 10.074, 6.034], [8.925, 6.085, 6.746], [10.475, 3.723, 8.543], [9.752, 9.304, 6.615], [9.235, 3.547, 1.024], [2.315, 10.238, 7.16], [5.545, 6.663, 2.605], [8.236, 0.256, 0.697], [1.783, 2.76, 6.471], [6.33, 3.52, 1.999], [5.84, 1.968, 7.92], [5.99, 6.916, 5.866], [3.04, 7.246, 1.353], [0.61, 7.723, 7.99], [2.89, 10.474, 4.238]], "Ca": [[3.518, 4.559, 3.639], [6.717, 9.344, 8.572], [8.874, 3.136, 5.894], [0.449, 10.036, 0.289], [2.821, 7.43, 5.062], [7.611, 8.758, 3.666], [3.889, 3.941, 10.423], [7.527, 4.403, 9.265]], "Ge": [[7.147, 1.071, 3.645], [2.099, 2.068, 2.45], [8.346, 7.588, 0.719], [8.972, 1.115, 8.467], [3.229, 8.082, 9.068], [0.007, 6.039, 2.42]], "O": [[5.604, 3.469, 7.045], [0.622, 5.948, 8.838], [4.94, 7.316, 0.97], [4.58, 5.796, 5.861], [2.203, 0.716, 1.289], [5.33, 2.288, 1.197], [7.546, 3.865, 0.807], [10.124, 2.127, 7.665], [10.403, 10.471, 2.599], [2.693, 1.496, 3.983], [4.976, 7.861, 9.121], [5.428, 4.906, 2.487], [7.23, 6.108, 6.718], [1.634, 9.232, 4.175], [5.949, 8.532, 6.557], [9.709, 6.546, 0.43], [8.677, 10.313, 7.576], [9.225, 4.643, 7.696], [5.594, 5.32, 10.034], [9.576, 5.456, 5.21], [3.617, 6.785, 2.972], [4.493, 10.618, 0.323], [9.473, 0.622, 10.046], [9.463, 9.286, 4.931], [9.059, 1.766, 1.565], [6.842, 0.496, 10.335], [9.909, 3.631, 10.156], [6.666, 2.713, 3.562], [8.908, 1.4, 4.188], [3.221, 3.65, 5.858], [7.33, 7.175, 2.053], [0.419, 2.306, 2.865], [7.582, 2.201, 8.211], [6.404, 10.683, 4.756], [1.359, 6.375, 1.314], [5.612, 0.354, 7.418], [2.041, 1.128, 6.759], [0.604, 8.335, 9.648], [8.838, 9.255, 0.634], [7.356, 10.695, 2.296], [0.483, 3.437, 5.426], [1.146, 5.536, 3.774], [9.811, 4.588, 2.306], [2.747, 3.5, 1.781], [1.322, 5.858, 6.217], [1.432, 3.703, 7.971], [2.979, 9.758, 8.725], [2.438, 7.337, 7.663], [3.583, 9.851, 5.779], [0.775, 9.315, 7.05], [5.988, 7.336, 4.179], [7.21, 7.407, 10.037], [4.939, 2.105, 9.437], [2.784, 6.834, 10.253], [10.14, 7.618, 2.927], [3.99, 10.128, 2.912], [2.542, 8.934, 1.06], [3.659, 4.905, 8.159], [9.67, 7.607, 7.253]], "Si": [[5.648, 6.878, 10.264], [9.91, 1.276, 2.886], [4.341, 4.432, 6.761], [0.427, 5.032, 5.146], [5.426, 1.203, 0.011], [3.392, 10.254, 1.439]]}}, "structure_relaxed_by_dft": {"cubic_cell_side_angstrom": 10.726, "positions_angstrom": {"Al": [[2.001, 5.444, 7.844], [0.668, 6.753, 10.433], [10.71, 9.123, 3.702], [5.369, 10.102, 6.049], [8.936, 6.095, 6.765], [10.494, 3.74, 8.564], [9.775, 9.322, 6.627], [9.248, 3.548, 1.026], [2.323, 10.258, 7.167], [5.555, 6.675, 2.613], [8.259, 0.253, 0.701], [1.785, 2.769, 6.487], [6.34, 3.526, 2.0], [5.852, 1.975, 7.942], [5.989, 6.936, 5.879], [3.045, 7.246, 1.354], [0.613, 7.739, 8.004], [2.899, 10.496, 4.24]], "Ca": [[3.531, 4.563, 3.641], [6.723, 9.357, 8.587], [8.9, 3.135, 5.904], [0.461, 10.065, 0.267], [2.812, 7.442, 5.063], [7.628, 8.764, 3.685], [3.876, 3.959, 10.417], [7.541, 4.416, 9.294]], "Ge": [[7.162, 1.068, 3.648], [2.11, 2.072, 2.446], [8.359, 7.607, 0.724], [8.988, 1.118, 8.488], [3.22, 8.1, 9.093], [10.725, 6.05, 2.424]], "O": [[5.612, 3.474, 7.063], [0.625, 5.96, 8.855], [4.945, 7.313, 0.973], [4.591, 5.803, 5.87], [2.211, 0.709, 1.288], [5.343, 2.28, 1.215], [7.556, 3.852, 0.8], [10.134, 2.145, 7.685], [10.42, 10.492, 2.597], [2.707, 1.502, 3.986], [4.975, 7.877, 9.144], [5.446, 4.916, 2.493], [7.242, 6.14, 6.727], [1.638, 9.256, 4.178], [5.937, 8.552, 6.573], [9.731, 6.565, 0.434], [8.698, 10.326, 7.596], [9.236, 4.657, 7.721], [5.603, 5.322, 10.044], [9.589, 5.463, 5.232], [3.622, 6.789, 2.976], [4.504, 10.636, 0.319], [9.496, 0.626, 10.069], [9.486, 9.304, 4.94], [9.07, 1.771, 1.568], [6.861, 0.5, 10.362], [9.947, 3.64, 10.185], [6.689, 2.72, 3.562], [8.929, 1.41, 4.192], [3.225, 3.655, 5.871], [7.336, 7.195, 2.06], [0.426, 2.312, 2.863], [7.593, 2.206, 8.236], [6.415, 10.699, 4.768], [1.36, 6.383, 1.319], [5.621, 0.361, 7.434], [2.032, 1.134, 6.78], [0.624, 8.346, 9.666], [8.859, 9.271, 0.624], [7.387, 10.701, 2.303], [0.484, 3.444, 5.443], [1.141, 5.542, 3.778], [9.809, 4.6, 2.308], [2.761, 3.509, 1.773], [1.327, 5.869, 6.225], [1.432, 3.718, 7.984], [2.98, 9.78, 8.735], [2.44, 7.346, 7.679], [3.588, 9.886, 5.79], [0.78, 9.331, 7.061], [5.992, 7.352, 4.188], [7.218, 7.417, 10.058], [4.956, 2.116, 9.462], [2.785, 6.833, 10.273], [10.16, 7.638, 2.937], [3.998, 10.141, 2.915], [2.562, 8.939, 1.049], [3.662, 4.916, 8.168], [9.696, 7.619, 7.26]], "Si": [[5.652, 6.886, 10.279], [9.931, 1.282, 2.887], [4.35, 4.44, 6.77], [0.426, 5.041, 5.155], [5.441, 1.205, 0.019], [3.404, 10.264, 1.436]]}}, "run_times": ["melt and quench on the learned potential PET-MAD-S 1.6 (with VASP's single points, to correct its pressure), 6 runs (97 to 104 atoms): 7,165 to 9,199 s each on 4 vCPUs (AMD EPYC, Intel Xeon).", "r²SCAN+rVV10 relaxation in VASP, 6 runs (97 to 104 atoms): 341 to 2,656 s each on 16 vCPUs (AMD EPYC, Intel Xeon).", "r²SCAN response to a field in VASP, 4 runs (97 to 104 atoms): 755 to 2,628 s each on 16 vCPUs (AMD EPYC, Intel Xeon).", "r²SCAN+rVV10 force constants in VASP, 4 runs (97 to 104 atoms): 928 to 1,425 s each on 16 vCPUs (AMD EPYC, Intel Xeon).", "r²SCAN+rVV10 elastic constants in VASP, 6 runs (97 to 104 atoms): 1,405 to 2,613 s each on 16 vCPUs (AMD EPYC).", "HSE06 levels in VASP, 4 runs (97 to 104 atoms): 140 to 389 s each on 16 vCPUs (AMD EPYC, Intel Xeon).", "r²SCAN optical spectrum in VASP, 4 runs (97 to 104 atoms): 397 to 1,049 s each on 16 vCPUs (AMD EPYC, Intel Xeon)."]}